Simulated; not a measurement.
{"step": "NH3* → NH2* + H*", "covered_by": "I*, 3 in the cell, or 3.3 a nm²", "face": "CoAl(110)", "about": "Part of a network of reactions for the thermal atomic layer deposition of CoAl on itself. The slab was cut from the crystal at rev-vdW-DF2's lattice (a = 2.839 Å), and is 6.2 Å thick, with its lowest 50% of atoms held and Al and Co outermost. It's the face that NiAl and RhAl have lowest in rev-vdW-DF2, and its surface energy is 5% above that of CoAl's own lowest, (210), at the middle of the film's range of chemical potentials. In rev-vdW-DF2's tests of this slab with Cl, CO and an adatom, a finer k-mesh than the energies' moved an energy of adsorption by up to 0.02 eV (0.8%), a wider cell (where the site was the same) by 0.006 eV (0.3%), and more held layers by 0.04 eV (1.9%), where the percentages are of those energies' mean size. The clean slab has no moment in rev-vdW-DF2, but r²SCAN+rVV10 has a magnetic state that is 41 meV an atom lower, which isn't used.", "method": "Plane-wave PAW DFT in our DFT code. rev-vdW-DF2 made the structures and vibrations, from starts that learned potentials proposed, and r²SCAN+rVV10, optB88-vdW and RPBE are single points on those structures. optB88-vdW is close kin to rev-vdW-DF2, so their agreement shows little. RPBE has no dispersion, so it binds large fragments too weakly, to the slab and to each other. A star marks what is adsorbed. Energies are electronic, with no zero-point energy unless they say so. PET-MAD ran with D3 dispersion. The slab is Al32Co32, with its lowest 32 atoms held, in a cell of 0.91 nm² by 22.5 Å, with a dipole correction. Its k-mesh is 2×2 shifted for structures and 3×3 shifted for energies, which are extrapolated from a Gaussian smearing of 0.2 eV. Each energy had a search for lower electronic states. rev-vdW-DF2's also tested for a magnet, and the other methods have spin only where it found one. In a bond or a structure the slab's atoms are marked (s) and the layer's (l), and z is from the slab's highest atom under the layer alone. Atoms count as bonded within 1.22 times the sum of their covalent radii plus 0.1 Å, and hollows of different stacking aren't told apart. Wavenumbers are with the slab held still, so by the reduced mass the stretch of a bond to one of its atoms is too low, by up to about half where that atom is much the lighter. The layer is held still too, so the stretch of a heavy atom's bond to one of its light atoms can be several times too low. The layer's copies are spectators, and whatever the equation names is added to them. Every structure has that same count, which stay whole on the slab but are arranged anew, and its energy is taken against the layer alone, as its own search arranged it, which needn't be the lowest way. What is added can squeeze the spectators into the rest of a small cell, which can cost more than on a wide face at this coverage. Only a metal atom that is added, bare or in a complex, may bond to spectators, and not if one of its ligands is their like. Any other bond to one counts as another species, and so as another step. Whether such a layer would form, or last at a process's temperature, isn't tested here. Each reactant and product is at its lowest found, in a cell of its own with the whole layer.", "the_layer_alone_in_rev-vdW-DF2": {"copies_by_their_bonds": {"I to 2 Al and 2 Co": 3}}, "search": "The learned potential PET-MAD began 18 scans and 40 guesses with the bonds half made, tried tops in 112 further arrangements of the spectators, and refined the lowest. DFT tried 3 of its lowest paths, and a lower one may exist. Moves between sites, of the spectators too, are taken to be faster than the step.", "known_errors": ["Against 15 barriers of small molecules on Ru, Rh, Ir and NiAl, derived from measurements (three are those of functionals that match molecular beams, one of them RPBE), the mean absolute error was 0.41 eV (46% of the mean size) in rev-vdW-DF2, 0.50 (55%) in r²SCAN+rVV10, 0.35 (39%) in optB88-vdW and 0.16 (18%) in RPBE. On average rev-vdW-DF2 put the 7 from the gas 0.56 eV (77%) too low, the 5 splittings on the surface 0.29 eV (31%) too low and the 3 recombinations 0.28 eV (22%) too high. In rev-vdW-DF2, 29 differences between them of over 0.2 eV (0.87 on average) were 58% off, and 86% had the right sign. So rev-vdW-DF2 missed our pass mark (0.2 eV and 25%, with differences under 50% off and 85% right in sign). RPBE met it. Trends between faces are barely tested. No measured case had a halogen, a precursor or a large ligand, or was on Mo or a silicide.", "That check is of clean faces. Among spectators only two values were checked, water's binding among O on Ru and CO's barrier to burning among O on Rh (with 0.44 of a layer, against the measured 0.5), and the mean absolute error was 0.18 eV (20% of the mean size) in rev-vdW-DF2, 0.33 (37%) in r²SCAN+rVV10, 0.18 (21%) in optB88-vdW and 0.27 (30%) in RPBE. These are too few for a pass.", "A lower arrangement may exist. A fragment that is no step's reactant has seldom had such a start.", "Of 161 random states and tops on covered faces, a search twice as long from another seed found one lower by over 0.1 eV for 29 (18%), by 1.12 eV at most, and only a higher one for 25. It found one for 1 of the 2 that had none.", "In 14 random cases with no spin in the narrower cells, VASP's r²SCAN+rVV10 gave the saddles' heights over their two ends within 0.008 eV of this program's on average (1.0% of their mean size), and 0.04 eV at worst."], "outcome": "The top is a saddle that was converged on DFT's forces, with a negative curvature along its mode. DFT relaxations from its two sides gave the structures before and after it. Those could stop at 0.05 eV/Å, so either may be a shelf and no true minimum.", "top_above_the_reactants_eV": {"covered": {"rev-vdW-DF2": 0.89, "r²SCAN+rVV10": 0.88, "optB88-vdW": 0.93, "RPBE": 1.04, "range": "0.16 eV, 17% of their mean size (0.05 eV without RPBE)"}, "clean": {"rev-vdW-DF2": 0.92, "r²SCAN+rVV10": 0.95, "optB88-vdW": 0.94, "RPBE": 1.08}}, "top_above_the_free_molecule_eV": {"covered": {"rev-vdW-DF2": -0.17, "r²SCAN+rVV10": -0.35, "optB88-vdW": -0.12, "RPBE": 0.5, "range": "0.85 eV, 298% of their mean size (0.23 eV without RPBE)", "signs": "differ, but only by RPBE's"}, "clean": {"rev-vdW-DF2": -0.03, "r²SCAN+rVV10": -0.17, "optB88-vdW": 0.03, "RPBE": 0.58}}, "top_above_the_products_eV": {"covered": {"rev-vdW-DF2": 1.41, "r²SCAN+rVV10": 1.55, "optB88-vdW": 1.44, "RPBE": 1.37, "range": "0.18 eV, 12% of their mean size (0.14 eV without RPBE)"}, "clean": {"rev-vdW-DF2": 1.33, "r²SCAN+rVV10": 1.41, "optB88-vdW": 1.37, "RPBE": 1.29}}, "reaction_energy_eV": {"covered": {"rev-vdW-DF2": -0.52, "r²SCAN+rVV10": -0.66, "optB88-vdW": -0.5, "RPBE": -0.33, "range": "0.33 eV, 66% of their mean size (0.16 eV without RPBE)", "signs": "agree"}, "clean": {"rev-vdW-DF2": -0.41, "r²SCAN+rVV10": -0.46, "optB88-vdW": -0.42, "RPBE": -0.22}}, "rise_of_the_top_from_the_clean_face_eV": {"rev-vdW-DF2": -0.14, "r²SCAN+rVV10": -0.17, "optB88-vdW": -0.15, "RPBE": -0.08, "range": "0.09 eV, 67% of their mean size (0.03 eV without RPBE)", "signs": "agree"}, "rates": {"about": "By transition-state theory, at kT/h over the highest in free energy of the top and the two sides, with no tunnelling, diffusion or count of equivalent paths. Where two fragments meet, a constant is per site, and is to be multiplied by both coverages. The adsorbate's atoms vibrate harmonically on a rigid slab, with imaginary modes and those under 50 cm⁻¹ raised to that, which understates the entropy of what is loosely bound. They leave out the layer's own vibrations and the entropy of its arrangements.", "°C": [200, 300, 400], "forward": {"rev-vdW-DF2_zero_point_change_to_the_top_eV": -0.17, "rev-vdW-DF2_prefactor_over_the_top_at_300_°C_per_s": "2.6e+12", "log10_rate_constant_per_s": {"rev-vdW-DF2": [4.7, 6.1, 7.1], "r²SCAN+rVV10": [4.8, 6.2, 7.1], "optB88-vdW": [4.3, 5.7, 6.8], "RPBE": [3.1, 4.8, 5.9], "range": [1.7, 1.4, 1.2], "range_without_RPBE": [0.5, 0.5, 0.3]}}, "backward": {"rev-vdW-DF2_zero_point_change_to_the_top_eV": 0.0, "rev-vdW-DF2_prefactor_over_the_top_at_300_°C_per_s": "1.0e+13", "log10_rate_constant_per_s": {"rev-vdW-DF2": [-2.0, 0.6, 2.5], "r²SCAN+rVV10": [-3.5, -0.6, 1.5], "optB88-vdW": [-2.3, 0.4, 2.3], "RPBE": [-1.7, 0.9, 2.7], "range": [1.8, 1.5, 1.2], "range_without_RPBE": [1.5, 1.2, 1.0]}}, "from_the_gas": {"about": "Of an ideal gas that is trapped at every collision, and then either leaves or takes this step, on 15 sites a nm². It assumes a free way to where the path begins, which may be a ready hole in the layer, so the real chance may be orders of magnitude lower.", "collisions_per_site_and_s_at_10_Pa": [20000.0, 18000.0, 16000.0], "log10_chance_per_collision_if_the_way_in_is_free": {"rev-vdW-DF2": [-1.1, -1.4, -1.6], "r²SCAN+rVV10": [-0.1, -0.2, -0.4], "optB88-vdW": [-1.5, -1.8, -2.0], "RPBE": [-8.2, -7.3, -6.6], "range": [8.1, 7.1, 6.2], "range_without_RPBE": [1.4, 1.6, 1.6]}}}, "in_rev-vdW-DF2": {"apart": {"NH3*": "N to 1 Co", "H*": "H to 2 Co", "NH2*": "N to 1 Al and 1 Co"}, "along_the_path": {"before": {"eV_against_the_top_on_the_structures_mesh": -0.92, "parting_N1–H4_Å": 1.03, "bonded": "N to 1 Co"}, "top": {"eV_against_the_top_on_the_structures_mesh": 0.0, "parting_N1–H4_Å": 1.36, "bonded": "N to 1 Al and 1 Co; H to 1 Co"}, "after": {"eV_against_the_top_on_the_structures_mesh": -0.87, "parting_N1–H4_Å": 2.42, "bonded": "N to 1 Al and 1 Co; H to 1 Al and 1 Co"}}, "at_the_top": {"bonds_to_the_slab_Å": {"N1–Al(s)": [2.06], "N1–Co(s)": [2.09], "H4–Co(s)": [1.56]}, "own_bonds_Å": {"N1–H2": 1.03, "N1–H3": 1.03}, "bader_charge_e": -0.34, "bader_charges_e": {"N1": -1.22, "H2": 0.38, "H3": 0.38, "H4": 0.12}, "work_function_eV": {"the_layer_alone": 4.6, "with_it": 4.14}, "wavenumbers_cm-1": "1055i 192 249 365 444 636 907 1038 1491 1772 3266 3376", "to_the_nearest_spectators_Å": ["H2–I(l) 2.92", "H4–I(l) 3.95", "H4–I(l) 4.46"], "structure_Å": "N1 0.00 0.00 1.63; H2 -0.77 -0.24 2.27; H3 0.77 0.42 2.16; H4 0.60 -1.21 1.43; Al(s) -0.59 1.18 0.04; Co(s) 0.34 -1.12 -0.10; I(l) -3.68 -0.11 2.12; I(l) 2.62 -4.54 2.12; I(l) -2.20 -4.62 2.11"}}, "doubts": ["The barrier to getting through the layer from the gas has no estimate here, and may be what limits this step."], "run_times": ["a search for a fragment's layers with the learned potential PET-MAD (74 atoms): 1,195 s on 16 vCPUs (AMD EPYC).", "anneals by molecular dynamics, and relaxations with a learned potential, and not DFT (67 atoms): 94 s on one shared H100.", "relaxations with a learned potential, and not DFT (67 atoms): 1 s on one shared H100.", "rev-vdW-DF2 relaxation of a slab in our DFT code, 3 runs (67 atoms): 42 to 60 s each on 16 vCPUs (AMD EPYC).", "rev-vdW-DF2 single point on a slab in our DFT code, with a search for lower electronic states, 3 runs (67 to 71 atoms): 28 to 547 s each on 16 vCPUs (AMD EPYC, Intel Xeon).", "a search for a fragment's poses with the learned potential PET-MAD (68 atoms): 87 s on 16 vCPUs (AMD EPYC).", "a search for a step's saddles with the learned potential PET-MAD, 2 runs (68 to 71 atoms): 724 to 1,236 s each on 16 vCPUs (AMD EPYC).", "a search for a fragment's poses among spectators with the learned potential PET-MAD (71 atoms): 124 s on 16 vCPUs (AMD EPYC).", "rev-vdW-DF2 search for a saddle and its ends in our DFT code, with the learned potential PET-MAD choosing the steps (71 atoms): 1,076 s on 16 vCPUs (Intel Xeon).", "r²SCAN+rVV10 single point on a slab in our DFT code, with a search for lower electronic states, 2 runs (67 to 71 atoms): 106 to 112 s each on 16 vCPUs (AMD EPYC).", "optB88-vdW single point on a slab in our DFT code, with a search for lower electronic states, 2 runs (67 to 71 atoms): 37 to 41 s each on 16 vCPUs (AMD EPYC).", "RPBE single point on a slab in our DFT code, with a search for lower electronic states, 2 runs (67 to 71 atoms): 22 to 31 s each on 16 vCPUs (AMD EPYC).", "rev-vdW-DF2 force constants of an adsorbate by finite differences in our DFT code (71 atoms): 858 s on 16 vCPUs (Intel Xeon)."]}